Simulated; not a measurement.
{"material": "amorphous Ge₄₄Si₂₂Se₃₄", "family": "infrared chalcogenide glasses", "design": {"base": "Ge", "second": "Se", "second_percent": 34, "third": "Si", "third_percent": 22, "fourth": null, "fourth_percent": 0}, "nominal_atomic_percent": {"Ge": 44.0, "Se": 34.0, "Si": 22.0}, "method": "One cell of this glass, which learned potentials quenched from the melt and DFT then relaxed. One cell's values scatter about the glass's. The melts were cooled under a load, which was chosen to bring six trial glasses near their measured densities. So fast a quench leaves more disorder than a real glass has, and the composition may really crystallise or unmix. VASP then calculated the cells in r²SCAN+rVV10 at one k-point, without spin. A cell counts as relaxed if no force is over 0.15 eV/Å. A learned potential proposes how the ions follow a strain or a field, and directions in which it slides are pinned. That can leave one cell's modulus a fifth too high. The moduli are Voigt's averages, an upper bound. Neighbours are counted within 0.4 Å of the sum of their covalent radii but not across four-membered rings, and their means are over the atoms. The mean bond length averages each kind of bond's median. The formation energy is from the elements' crystals and molecules, whose runs had their own cutoff and k-meshes, with no correction. The electrons' responses are plain r²SCAN's. The spectrum is of independent electrons on a finer mesh, with the empty bands raised by HSE06's shift. Tauc's line is fitted where α is 100,000 to 400,000 per cm. The index is at 1550 nm, from that spectrum alone. The index leaves out the defects' absorption, below the Tauc gap or under 0.25 eV in r²SCAN. A nearly gapless cell's index can be a fifth from the others'.", "check_against_measurements": {"summary": "Against measurements on chalcogenide films and glasses, this method's mean error, and its root-mean-square error in a change, were: density 3% low and 4% (32 cases, and 1 with no value); Young's modulus 14% low and 20% (32 cases); index 7% high and 11% (18 cases); dielectric constant κ 4% high and 24% (8 cases, and 2 with no value); Tauc gap 22% low and 29% (27 cases). Over amorphous materials of all sorts, they were 1% high and 2% for 50 bond lengths, and 1% high and 13% for 53 coordination numbers. Between like materials the Tauc gap did no better than predicting no change. There were too few cases to judge dielectric constant κ. No formation energy or thermal conductivity was compared.", "properties": {"density": {"bar": "met", "least_change_taken_as_resolved": "10%"}, "Young's modulus": {"bar": "missed, with an error in a change of 20%, against a bar of 13% and 44% for predicting no change", "least_change_taken_as_resolved": "22%"}, "refractive index": {"bar": "missed, with an error in a change of 11%, against a bar of 3.5% and 22% for predicting no change", "least_change_taken_as_resolved": "13%"}, "mean bond length": {"bar": "missed, with an error in a change of 2.7% among films, against a bar of 2% and 22% for predicting no change", "least_change_taken_as_resolved": "4%"}, "mean coordination number": {"bar": "missed, with an error in a change of 13% (15% among films), against a bar of 10% and 69% for predicting no change", "least_change_taken_as_resolved": "17%"}}, "failed": {"Tauc gap, between like materials": "an error in a change of 29%, against a bar of 9% and 24% for predicting no change"}}, "atoms_in_the_cell": {"Ge": 44, "Se": 34, "Si": 22}, "density_g_per_cm3": 4.325, "youngs_modulus_gpa": 50.838, "mean_coordination": 3.32, "mean_bond_length_angstrom": 2.411, "formation_energy_ev_per_atom": -0.05, "static_dielectric_constant": 15.586, "refractive_index": 3.674, "tauc_gap_ev": 0.883, "bulk_modulus_gpa": 34.005, "shear_modulus_gpa": 20.322, "electronic_dielectric_constant": 11.466, "hse06_gap_between_levels_at_gamma_ev": 0.885, "failures": [], "structure_from_the_learned_potential": {"cubic_cell_side_angstrom": 13.596, "positions_angstrom": {"Ge": [[12.679, 8.414, 11.632], [11.018, 2.062, 7.456], [6.826, 8.091, 8.752], [3.057, 10.732, 0.84], [4.552, 8.017, 9.723], [9.966, 6.955, 6.184], [1.394, 8.099, 12.394], [6.066, 3.089, 12.261], [1.52, 12.311, 1.801], [2.89, 8.853, 2.389], [5.231, 11.788, 0.762], [3.973, 1.787, 5.894], [0.775, 3.932, 9.104], [4.737, 9.331, 5.94], [4.603, 10.063, 11.07], [7.93, 5.463, 2.245], [12.112, 1.246, 13.538], [0.674, 6.347, 8.791], [10.614, 13.099, 12.588], [10.442, 4.63, 9.543], [6.6, 10.181, 7.335], [12.647, 3.458, 12.604], [2.065, 1.985, 8.286], [3.018, 10.296, 4.406], [8.614, 10.493, 10.493], [8.415, 10.396, 12.935], [2.475, 6.806, 10.527], [1.926, 5.116, 1.378], [8.828, 7.976, 10.163], [4.284, 4.668, 2.146], [0.018, 9.065, 7.105], [1.945, 13.536, 9.791], [6.426, 3.822, 1.057], [2.43, 10.311, 12.159], [4.66, 7.164, 2.608], [10.952, 5.016, 13.395], [0.891, 12.185, 11.577], [11.42, 7.471, 13.552], [12.194, 5.61, 3.266], [0.677, 0.088, 13.55], [12.435, 7.883, 9.254], [6.251, 0.421, 13.554], [13.296, 11.535, 3.298], [8.461, 12.721, 0.175]], "Se": [[12.741, 0.294, 3.635], [0.957, 11.125, 5.341], [3.572, 5.52, 5.693], [10.818, 11.774, 10.418], [11.53, 9.05, 5.651], [3.353, 8.369, 7.617], [0.412, 4.03, 2.893], [0.542, 6.672, 6.324], [6.136, 11.263, 2.939], [6.208, 7.769, 4.443], [2.491, 4.351, 11.021], [3.016, 0.195, 3.006], [6.958, 5.971, 7.644], [9.583, 12.789, 2.318], [7.379, 0.5, 5.098], [1.662, 1.254, 6.079], [12.08, 1.211, 9.419], [11.846, 11.302, 0.22], [6.326, 1.644, 2.048], [7.757, 13.486, 8.722], [10.743, 13.59, 6.298], [8.633, 10.723, 6.241], [6.648, 3.945, 4.91], [5.912, 5.349, 11.103], [10.019, 2.62, 3.143], [5.663, 7.844, 0.379], [12.699, 3.506, 6.436], [4.349, 2.603, 8.131], [2.536, 11.701, 8.36], [9.606, 9.245, 2.838], [2.421, 1.802, 13.524], [9.127, 3.289, 8.014], [4.029, 0.181, 11.007], [8.47, 2.485, 11.965]], "Si": [[9.416, 8.655, 0.605], [9.359, 4.551, 11.674], [12.519, 10.804, 11.69], [10.252, 4.661, 2.091], [6.074, 10.017, 13.001], [12.733, 7.626, 1.995], [1.33, 7.462, 1.191], [4.378, 3.74, 4.424], [11.108, 0.885, 2.139], [12.026, 5.666, 5.727], [5.892, 12.399, 7.979], [4.353, 12.228, 4.005], [12.379, 3.326, 10.217], [8.589, 12.99, 6.667], [1.383, 3.763, 13.052], [4.41, 11.986, 9.674], [10.384, 6.868, 8.646], [7.838, 6.955, 0.372], [11.856, 9.42, 3.318], [7.876, 6.303, 11.711], [5.322, 13.384, 5.842], [5.805, 5.855, 5.746]]}}, "structure_relaxed_by_dft": {"cubic_cell_side_angstrom": 13.563, "positions_angstrom": {"Ge": [[12.648, 8.386, 11.563], [10.968, 2.041, 7.452], [6.823, 8.055, 8.724], [3.033, 10.744, 0.85], [4.594, 7.86, 9.772], [9.937, 6.993, 6.136], [1.392, 8.084, 12.379], [6.003, 3.11, 12.154], [1.47, 12.304, 1.806], [2.904, 8.873, 2.403], [5.219, 11.78, 0.796], [3.987, 1.778, 5.872], [0.819, 3.953, 9.068], [4.706, 9.216, 5.943], [4.641, 9.968, 11.047], [7.824, 5.488, 2.314], [12.063, 1.234, 13.467], [0.691, 6.355, 8.718], [10.547, 13.052, 12.557], [10.398, 4.651, 9.507], [6.549, 10.147, 7.341], [12.614, 3.46, 12.56], [2.063, 1.981, 8.278], [2.983, 10.254, 4.455], [8.512, 10.497, 10.447], [8.4, 10.385, 12.917], [2.438, 6.767, 10.529], [1.884, 5.123, 1.37], [8.841, 8.0, 10.139], [4.256, 4.641, 2.112], [0.139, 9.065, 6.983], [1.96, 13.511, 9.782], [6.39, 3.806, 1.014], [2.448, 10.285, 12.126], [4.666, 7.156, 2.591], [10.938, 5.043, 13.36], [0.891, 12.152, 11.546], [11.385, 7.5, 13.509], [12.121, 5.602, 3.247], [0.685, 0.105, 13.502], [12.446, 7.935, 9.166], [6.181, 0.437, 13.529], [13.207, 11.56, 3.269], [8.405, 12.716, 0.221]], "Se": [[12.711, 0.375, 3.633], [0.933, 11.214, 5.321], [3.628, 5.482, 5.661], [10.778, 11.76, 10.355], [11.545, 9.066, 5.635], [3.324, 8.299, 7.667], [0.321, 3.99, 2.792], [0.559, 6.62, 6.205], [6.163, 11.197, 2.957], [6.263, 7.723, 4.384], [2.545, 4.328, 10.994], [3.057, 0.174, 2.974], [7.072, 5.966, 7.567], [9.631, 12.716, 2.321], [7.411, 0.393, 5.09], [1.676, 1.21, 6.076], [12.06, 1.232, 9.432], [11.805, 11.251, 0.211], [6.246, 1.636, 2.089], [7.672, 13.511, 8.738], [10.748, 13.504, 6.334], [8.681, 10.63, 6.391], [6.672, 3.847, 4.898], [5.92, 5.426, 11.031], [9.841, 2.62, 2.961], [5.598, 7.808, 0.343], [12.634, 3.479, 6.393], [4.364, 2.58, 8.135], [2.509, 11.606, 8.374], [9.552, 9.175, 2.882], [2.414, 1.809, 13.547], [9.068, 3.23, 8.054], [4.061, 0.115, 11.036], [8.458, 2.511, 11.991]], "Si": [[9.369, 8.653, 0.629], [9.327, 4.574, 11.655], [12.468, 10.771, 11.632], [10.167, 4.705, 2.056], [6.058, 10.002, 13.017], [12.687, 7.627, 2.0], [1.317, 7.479, 1.215], [4.401, 3.684, 4.385], [11.089, 0.913, 2.117], [11.982, 5.647, 5.703], [5.855, 12.371, 7.963], [4.361, 12.145, 4.014], [12.363, 3.372, 10.165], [8.593, 12.914, 6.732], [1.387, 3.766, 12.998], [4.398, 11.905, 9.668], [10.385, 6.886, 8.597], [7.801, 6.956, 0.399], [11.803, 9.407, 3.322], [7.88, 6.358, 11.696], [5.32, 13.338, 5.826], [5.872, 5.802, 5.697]]}}, "run_times": ["melt and quench on a learned NEP in LAMMPS, and an anneal on PET-MAD-S 1.6, 6 runs (100 atoms): 784 to 1,243 s each on 4 vCPUs (AMD EPYC, Intel Xeon).", "r²SCAN+rVV10 relaxation in VASP, 6 runs (100 atoms): 334 to 935 s each on 16 vCPUs (AMD EPYC, Intel Xeon).", "r²SCAN response to a field in VASP, 4 runs (100 atoms): 1,103 to 1,604 s each on 16 vCPUs (AMD EPYC, Intel Xeon).", "r²SCAN+rVV10 force constants in VASP, 4 runs (100 atoms): 393 to 729 s each on 16 vCPUs (AMD EPYC).", "r²SCAN+rVV10 elastic constants in VASP, 6 runs (100 atoms): 607 to 895 s each on 16 vCPUs (AMD EPYC).", "HSE06 levels in VASP, 4 runs (100 atoms): 109 to 191 s each on 16 vCPUs (AMD EPYC).", "r²SCAN optical spectrum in VASP, 4 runs (100 atoms): 311 to 682 s each on 16 vCPUs (AMD EPYC, Intel Xeon)."]}